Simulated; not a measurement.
{"material": "amorphous SiO₂/largely crystalline HfO₂ with an oxide layer of Nd", "family": "dipole layers between amorphous silica and largely crystalline hafnia", "design": {"dopant": "Nd", "codopant": null, "share": 50}, "added_cations_1e14_per_cm2": {"Nd": 7.26}, "method": "Learned potentials made this structure. NEP89 quenched the two films, and PET-MAD relaxed them, and then, with every mass set to 25 u, melted the middle of the stack at 5000 K, held it at 3200 K for 4.5 ps, cooled it to 1400 K in 9 ps and then to 100 K, and relaxed it. r²SCAN in our DFT code at 500 eV (PAW, Γ point, dipole correction) then relaxed it for up to 12 steps, towards 0.12 eV/Å. Atoms tagged 0 stayed where the potentials put them, and those tagged 2 moved as one body. The undoped stacks' and crystalline oxides' values were calculated beforehand in our DFT code, with the same PAW files. A threshold shift is the vacuum step of a blank, which is the same stack with a layer of HfO₂, less this stack's. The learned potential is poor for open 4f shells, so it melted La in place of Nd, and only the DFT relaxation tells the two apart. There Nd is trivalent, with its 4f electrons held in the core, so their levels are left out of the gap.", "check_against_measurements": "This method missed its check: for six elements, differences between mean shifts were 0.32 V off, where 0.25 was allowed and predicting no change gives 0.44. That supports a large change's direction, and not its size. The other quantities are unchecked. No measured shift was compared for Nd.", "limits": "There is no silicon channel, gate metal or fixed charge, and the layer was put at the interface by hand. The potentials have no explicit long-range electrostatics. PET-MAD's energies favour large dipoles more than r²SCAN's do, so it probably exaggerates differences between layers. The slab's free faces can set its gap. The melt's height is fixed by an assumed volume for each oxide, which the added thickness mostly repeats.", "note": "This is one small glass. Its step scatters from glass to glass by 0.6 to 1.2 V, depending on the layer, so only the mean of many is a prediction. A state's shares are as our DFT code divides it among the atoms, and another division would give other shares.", "caution": "Some of these results are doubtful; see the notes after them.", "zero_of_the_shifts": "The blank only adds HfO₂ to HfO₂, which should shift nothing, yet its vacuum step lies 0.26 ± 0.05 V from that of the stack with no layer, for an unknown cause. So the zero of these shifts is unsure by about that much, and those from the blank were mostly more negative than the measured ones.", "threshold_shift_of_all_cells_V": {"mean": -0.508, "standard_error": 0.069, "cells": 127, "mean_from_the_stack_with_no_layer": -0.242}, "r2SCAN": {"vacuum_step_hafnia_less_silica_eV": -0.511, "slab_gap_eV": 4.018, "highest_filled_state_shares": {"Si": 0.0, "O": 0.96, "Hf": 0.03, "Nd": 0.01}, "lowest_empty_state_shares": {"Si": 0.0, "O": 0.45, "Hf": 0.46, "Nd": 0.09}, "threshold_shift_V": -0.736, "largest_force_left_eV_per_angstrom": 0.106, "dopants": {"Nd": {"effective_coordination_number": 5.73, "oxygen_bond_angstrom": 2.4, "share_of_its_oxygens_on_Si": 0.32, "share_of_its_oxygens_on_Hf": 0.71}}, "Si_O_Si_bridges": 44, "oxygens_on_one_Si": 8, "O_O_bonds": 0}, "structure_from_the_learned_potentials": {"cell_angstrom": [10.5, 10.5, 29.0], "elements": "Si O O O O O O Si O Si O O Si O Si Si O O O O O O O Si O Si Si Si O Si O O Si O Si O O O Si Si O O O O O O Si Si O O O O O O Si Si O O O O O Si Si O O O O Si O Si O Si Hf O O Hf O O Hf Hf Hf O O Hf O O Hf O O O O O O Hf Hf O O Hf O O O O O O O O Hf O O Hf O O Hf Hf O O Hf O O O O O O Hf O Hf O O O Hf O O O Hf Hf Hf Hf O O O O O Hf Hf O Nd O O Nd O O O Nd O Nd Nd Nd Nd O Nd O O O O", "tags": "11101010101011101001100101010110001111101001011000011100110100110100000121111222111222112121221211121112111222122122121122212111121221212121222211111111111111111111", "positions_angstrom": [[5.307, 0.686, 13.217], [2.371, 0.038, 11.083], [1.018, 4.806, 13.099], [4.388, 4.452, 5.886], [2.699, 7.879, 11.476], [7.135, 4.186, 5.819], [10.421, 3.221, 11.26], [8.097, 5.47, 6.194], [4.424, 1.37, 12.009], [2.338, 1.19, 5.63], [6.375, 1.573, 9.602], [5.652, 2.505, 7.263], [5.572, 7.338, 9.453], [7.035, 6.632, 9.624], [1.27, 4.049, 11.72], [0.326, 8.301, 8.255], [8.261, 8.906, 11.476], [5.387, 7.601, 7.864], [7.51, 8.94, 6.797], [6.358, 10.229, 12.444], [1.63, 8.646, 9.214], [2.685, 3.723, 7.598], [7.8, 0.941, 7.388], [10.15, 2.072, 10.104], [9.202, 10.196, 5.242], [7.467, 2.568, 10.328], [0.176, 9.542, 5.573], [3.182, 6.268, 11.178], [9.549, 5.746, 5.494], [3.116, 1.521, 11.1], [2.004, 5.188, 10.715], [5.148, 8.707, 5.602], [6.307, 1.23, 8.035], [0.181, 9.492, 7.187], [1.809, 9.044, 10.777], [5.929, 1.798, 14.196], [9.571, 8.536, 9.276], [4.308, 6.462, 10.015], [7.31, 5.202, 8.924], [5.132, 10.328, 5.858], [3.642, 5.919, 12.658], [1.743, 5.409, 5.658], [5.978, 4.854, 8.1], [2.345, 2.769, 11.868], [0.517, 6.892, 7.465], [3.335, 1.942, 9.534], [6.412, 6.553, 14.08], [0.481, 6.482, 5.891], [0.49, 7.967, 5.105], [2.345, 2.781, 5.173], [3.814, 0.568, 5.313], [5.761, 8.659, 10.403], [9.949, 0.481, 10.52], [8.782, 2.417, 9.379], [2.765, 4.144, 6.028], [6.256, 7.944, 6.533], [7.276, 4.187, 10.178], [6.212, 7.586, 12.758], [8.501, 5.274, 7.77], [5.749, 5.716, 17.798], [6.557, 0.323, 5.195], [7.849, 10.387, 6.126], [6.649, 8.819, 11.768], [0.353, 8.851, 11.534], [1.267, 0.123, 5.001], [0.862, 2.361, 9.111], [5.297, 0.058, 7.484], [2.272, 2.344, 8.344], [1.971, 1.234, 7.214], [5.749, 4.013, 6.709], [7.004, 6.656, 5.914], [9.56, 9.398, 10.664], [10.051, 2.194, 23.564], [7.017, 1.249, 17.252], [7.22, 4.278, 20.258], [1.332, 5.593, 19.662], [10.079, 4.296, 20.405], [3.653, 3.943, 23.991], [2.211, 7.442, 22.469], [4.802, 5.691, 23.557], [0.229, 2.519, 19.712], [2.056, 7.639, 20.375], [1.004, 3.375, 15.549], [10.049, 5.693, 23.573], [6.051, 5.692, 21.972], [6.093, 0.441, 23.938], [4.237, 6.741, 17.059], [4.86, 3.086, 19.073], [8.902, 7.444, 23.999], [10.359, 0.798, 16.873], [8.905, 0.45, 23.999], [9.498, 9.079, 18.14], [8.902, 3.942, 23.994], [4.8, 9.189, 23.563], [6.404, 9.084, 19.744], [0.801, 9.187, 21.987], [4.78, 7.831, 19.784], [0.569, 9.465, 16.433], [9.095, 2.482, 18.569], [0.844, 3.945, 23.937], [7.512, 7.406, 20.306], [1.508, 9.03, 18.257], [7.526, 0.205, 20.14], [3.329, 9.19, 22.175], [1.461, 8.398, 14.783], [2.978, 6.023, 18.476], [10.069, 4.401, 16.604], [8.58, 2.195, 22.175], [0.845, 0.443, 23.937], [7.466, 7.444, 22.466], [3.637, 2.469, 16.106], [3.653, 7.441, 23.99], [10.052, 9.193, 23.574], [3.62, 1.854, 19.881], [8.58, 9.196, 22.188], [3.325, 5.692, 22.174], [3.289, 9.048, 19.29], [0.808, 2.192, 21.982], [2.031, 1.96, 18.664], [2.391, 0.158, 20.418], [0.799, 5.696, 21.985], [3.332, 2.19, 22.18], [6.094, 3.948, 23.938], [1.775, 1.908, 16.66], [3.654, 0.44, 23.994], [0.264, 8.993, 19.813], [3.251, 6.111, 15.482], [10.198, 0.489, 19.821], [6.865, 9.167, 17.853], [7.467, 0.445, 22.471], [10.246, 6.956, 19.657], [8.578, 5.695, 22.184], [6.093, 7.438, 23.933], [8.652, 5.646, 19.911], [7.464, 3.945, 22.465], [8.602, 0.477, 18.296], [4.8, 2.192, 23.57], [8.391, 3.625, 15.835], [6.054, 2.198, 21.987], [4.652, 0.144, 19.217], [0.843, 7.444, 23.947], [6.054, 9.188, 21.98], [2.215, 3.941, 22.465], [2.216, 0.441, 22.466], [7.653, 2.24, 11.854], [6.952, 3.47, 17.831], [5.714, 7.362, 15.337], [2.401, 3.914, 20.408], [7.515, 3.475, 13.766], [5.799, 5.054, 13.952], [8.584, 5.362, 17.957], [9.433, 8.757, 15.411], [3.507, 8.053, 14.018], [10.26, 6.18, 15.938], [10.274, 7.142, 13.902], [4.86, 5.312, 19.966], [3.198, 4.164, 14.393], [8.082, 7.479, 16.738], [8.0, 6.393, 14.305], [4.969, 0.376, 16.484], [4.462, 10.188, 14.179], [2.258, 0.118, 16.07], [3.967, 8.698, 17.309], [0.763, 4.218, 18.238]]}, "structure_after_r2SCAN": {"cell_angstrom": [10.5, 10.5, 29.0], "elements": "Si O O O O O O Si O Si O O Si O Si Si O O O O O O O Si O Si Si Si O Si O O Si O Si O O O Si Si O O O O O O Si Si O O O O O O Si Si O O O O O Si Si O O O O Si O Si O Si Hf O O Hf O O Hf Hf Hf O O Hf O O Hf O O O O O O Hf Hf O O Hf O O O O O O O O Hf O O Hf O O Hf Hf O O Hf O O O O O O Hf O Hf O O O Hf O O O Hf Hf Hf Hf O O O O O Hf Hf O Nd O O Nd O O O Nd O Nd Nd Nd Nd O Nd O O O O", "tags": "11101010101011101001100101010110001111101001011000011100110100110100000121111222111222112121221211121112111222122122121122212111121221212121222211111111111111111111", "positions_angstrom": [[5.441, 0.595, 13.076], [2.414, 0.027, 11.022], [1.108, 4.828, 13.03], [4.388, 4.452, 5.886], [2.778, 7.851, 11.437], [7.135, 4.186, 5.819], [10.501, 3.19, 11.267], [8.097, 5.47, 6.194], [4.528, 1.293, 11.9], [2.338, 1.19, 5.63], [6.417, 1.566, 9.593], [5.652, 2.505, 7.263], [5.609, 7.321, 9.446], [7.07, 6.611, 9.611], [1.362, 4.021, 11.686], [0.326, 8.301, 8.255], [8.369, 8.745, 11.483], [5.387, 7.601, 7.864], [7.51, 8.94, 6.797], [6.552, 10.204, 12.311], [1.648, 8.632, 9.189], [2.685, 3.723, 7.598], [7.8, 0.941, 7.388], [10.177, 2.042, 10.129], [9.202, 10.196, 5.242], [7.546, 2.537, 10.279], [0.176, 9.542, 5.573], [3.242, 6.24, 11.159], [9.549, 5.746, 5.494], [3.191, 1.49, 11.047], [2.08, 5.154, 10.661], [5.148, 8.707, 5.602], [6.307, 1.23, 8.035], [0.181, 9.492, 7.187], [1.885, 9.017, 10.754], [6.038, 1.715, 14.063], [9.583, 8.514, 9.272], [4.369, 6.427, 9.997], [7.319, 5.179, 8.923], [5.132, 10.328, 5.858], [3.711, 5.877, 12.626], [1.743, 5.409, 5.658], [5.978, 4.854, 8.1], [2.459, 2.752, 11.842], [0.517, 6.892, 7.465], [3.382, 1.939, 9.484], [6.619, 6.33, 13.84], [0.481, 6.482, 5.891], [0.49, 7.967, 5.105], [2.345, 2.781, 5.173], [3.814, 0.568, 5.313], [5.833, 8.653, 10.36], [9.959, 0.446, 10.528], [8.856, 2.416, 9.322], [2.765, 4.144, 6.028], [6.256, 7.944, 6.533], [7.306, 4.15, 10.159], [6.292, 7.489, 12.662], [8.501, 5.274, 7.77], [6.209, 5.36, 17.562], [6.557, 0.323, 5.195], [7.849, 10.387, 6.126], [6.749, 8.744, 11.718], [0.427, 8.805, 11.507], [1.267, 0.123, 5.001], [0.895, 2.32, 9.138], [5.297, 0.058, 7.484], [2.272, 2.344, 8.344], [1.971, 1.234, 7.214], [5.749, 4.013, 6.709], [7.004, 6.656, 5.914], [9.616, 9.358, 10.673], [10.452, 1.859, 23.194], [7.296, 0.962, 16.912], [7.603, 3.942, 19.912], [1.742, 5.237, 19.278], [10.468, 3.93, 20.055], [4.054, 3.608, 23.621], [2.612, 7.107, 22.099], [5.203, 5.356, 23.187], [0.452, 2.065, 19.444], [2.447, 7.374, 19.982], [1.289, 3.142, 15.171], [10.45, 5.358, 23.203], [6.452, 5.357, 21.602], [6.494, 0.106, 23.568], [4.731, 6.503, 16.905], [5.238, 2.761, 18.724], [9.303, 7.11, 23.63], [10.532, 0.51, 16.579], [9.306, 0.115, 23.629], [9.846, 8.675, 17.769], [9.304, 3.607, 23.624], [5.201, 8.854, 23.193], [6.794, 8.689, 19.419], [1.202, 8.852, 21.618], [5.13, 7.514, 19.153], [0.748, 9.175, 16.088], [9.32, 2.088, 18.364], [1.245, 3.61, 23.567], [7.91, 7.074, 19.949], [1.833, 8.784, 17.877], [7.82, -0.137, 19.813], [3.73, 8.855, 21.805], [1.61, 8.104, 14.496], [3.425, 5.652, 18.216], [10.384, 4.232, 16.219], [8.982, 1.86, 21.805], [1.246, 0.108, 23.567], [7.868, 7.109, 22.096], [3.819, 2.221, 15.884], [4.054, 7.106, 23.62], [10.453, 8.858, 23.204], [3.856, 1.623, 19.468], [8.981, 8.861, 21.818], [3.726, 5.357, 21.804], [3.621, 8.819, 18.81], [1.209, 1.857, 21.612], [2.193, 1.664, 18.328], [2.784, -0.128, 20.061], [1.2, 5.361, 21.616], [3.733, 1.856, 21.811], [6.495, 3.613, 23.568], [1.943, 1.63, 16.307], [4.055, 0.105, 23.624], [0.622, 8.609, 19.456], [3.624, 5.889, 15.409], [10.486, 0.064, 19.523], [7.303, 8.886, 17.561], [7.868, 0.11, 22.101], [10.643, 6.588, 19.321], [8.98, 5.36, 21.814], [6.494, 7.103, 23.563], [9.06, 5.294, 19.568], [7.865, 3.61, 22.096], [8.84, 0.091, 17.922], [5.201, 1.857, 23.2], [8.699, 3.367, 15.58], [6.455, 1.863, 21.617], [4.864, -0.051, 18.648], [1.244, 7.109, 23.577], [6.455, 8.853, 21.61], [2.616, 3.606, 22.095], [2.618, 0.106, 22.097], [7.851, 2.153, 11.762], [7.363, 3.146, 17.616], [6.135, 7.077, 15.214], [2.877, 3.597, 20.037], [7.626, 3.359, 13.641], [5.903, 4.879, 13.704], [8.948, 5.066, 17.622], [9.566, 8.549, 15.045], [3.732, 7.88, 14.091], [10.464, 6.032, 15.597], [10.419, 7.001, 13.54], [5.241, 4.899, 19.635], [3.398, 4.022, 14.264], [8.398, 7.145, 16.417], [8.212, 6.032, 13.881], [5.205, 0.286, 16.211], [4.662, 10.017, 13.989], [2.386, -0.131, 15.647], [4.254, 8.473, 16.788], [1.089, 4.007, 17.823]]}, "notes_on_the_results": {"known_limit": "Where our DFT code holds a lanthanide's 4f shell in the core, it uses pslibrary's PAW files with an added f projector. That projector was set by agreement with VASP, so a repeat in VASP isn't wholly independent. "}, "run_times": ["melt and quench of 2 cells with the learned potential PET-MAD, 64 runs (164 atoms): 2,869 to 5,592 s each on 4 vCPUs (AMD EPYC, Intel Xeon).", "r²SCAN relaxation in our DFT code, 127 runs (164 atoms): 146 to 1,504 s each on 16 vCPUs (AMD EPYC, Intel Xeon).", "HSE06 single point in our DFT code, 4 runs (164 atoms): 504 to 680 s each on 16 vCPUs (AMD EPYC, Intel Xeon)."]}